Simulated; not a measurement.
{"formula": "Ba2LaAlSe5", "space_group": "Cmc2_1", "property": "surface energy and band edges", "of": {"face": "(0 0 1)", "terminations": ["Ba0.5Se (out of BaSe), with La at 2.03 Å beneath it as cut", "0.5 Ba (out of BaSe), with Se at 1.08 Å, Ba at 2.03 Å, Se at 2.52 Å, Al at 3.13 Å, 2 Se at 4.41 Å, La at 4.67 Å, BaSe at 6.72 Å and Se at 7.83 Å beneath it as cut"]}, "method": {"name": "r²SCAN+rVV10 on a slab", "program": "dft"}, "notes": ["The cut shares one plane's atoms unevenly between the two sides, and a face that ends in a whole plane can have very different values.", "The cut breaks 14.8 Ba–Se (3.23 to 3.68 Å) bonds per nm², for the two new faces together.", "The slab's two sides differ, so its energy and stress are their means, and any pair of numbers is in the order of the terminations.", "The slab is bare and stoichiometric. A learned potential (PET-OMat) chose its cut.", "The remaining notes are on the crystal's structure and ground state.", "The gap in r²SCAN+rVV10 is typically 20 to 30% too narrow, by our tests."], "caution": "Some of these results are doubtful; see the notes after them.", "values": {"mean_surface_energy_J_per_m2": null, "ionisation_energy_eV": null, "electron_affinity_eV": null}, "structure": {"cell": {"a": 4.285, "b": 18.887, "c": 13.505}, "sites": [["Ba", "4a", 0, 0.117, 0], ["Ba", "4a", 0, 0.1254, 0.3498], ["La", "4a", 0, 0.1996, 0.654], ["Al", "4a", 0, 0.4462, 0.2682], ["Se", "4a", 0, 0.0327, 0.6739], ["Se", "4a", 0, 0.2972, 0.0055], ["Se", "4a", 0, 0.3218, 0.3133], ["Se", "4a", 0, 0.3515, 0.6737], ["Se", "4a", 0, 0.4953, 0.9201]], "relaxed_in": "r²SCAN+rVV10", "starting_structure": "a calculated one from the Alexandria database", "slab": {"atoms": 72, "thickness_A": 27.0, "surface_cell": {"a": 8.57, "b": 9.68, "gamma": 77.2}}}, "ground_state": {"method": "r²SCAN+rVV10", "program": "dft", "energy_above_hull_meV_per_atom": 26, "magnetic_order": "none"}, "notes_on_the_results": {"notes": ["As cut, the slab has an electric field inside, from a polar cut or from charge that passes between its sides, and it wasn't relaxed. Another termination of this face needn't have one. Such a field tilts a slab's levels, and makes its energy depend on its thickness. So its figures are unreliable, and none is given as a value."], "on_the_method": {"known_error": "None applies, since it gives no value."}}, "run_times": {"this_property": ["The learned potential PET-OMat, first guess at the structure, which DFT may not use (18 atoms): 9 s on 4 vCPUs (Intel Xeon).", "The learned potential PET-OMat, screening and relaxations of candidate slabs, 4 runs (at most 128 atoms): from 48 s (1 face) to 3.8 min (13 faces) on 16 vCPUs (Intel Xeon), summing to 8.1 min.", "r²SCAN+rVV10 relaxation in a fixed cell, 6 runs (cell with vacuum): from 49 s (54 atoms, 8 k-points, 4 steps) to 2.7 min (144 atoms, 2 k-points, 12 steps) on 16 vCPUs, summing to 11 min.", "r²SCAN+rVV10 single point, 19 runs: from 24 s (36 atoms, 10 k-points, cell with vacuum) to 19 min (72 atoms, 42 k-points, cell with vacuum) on 16 vCPUs, summing to 56 min.", "r²SCAN+rVV10 single point, 6 runs: from 33 s (36 atoms, 3 k-points, cell with vacuum) to 66 s (18 atoms, 48 k-points) on 4 vCPUs (Intel Xeon), summing to 5.2 min.", "r²SCAN+rVV10 single point with band energies, 3 runs (cell with vacuum): from 2.3 min (54 atoms, 10 k-points, bands at 21 k-points) to 22 min (144 atoms, 4 k-points, bands at 9 k-points) on 16 vCPUs (Intel Xeon), summing to 28 min.", "r²SCAN+rVV10 single point with band energies, 2 runs (18 atoms, 20 k-points, bands at 1 k-point): 32 to 35 s each on 4 vCPUs (Intel Xeon).", "HSE06 single point (18 atoms, 20 k-points): 25 s on 32 vCPUs (Intel Xeon).", "HSE06 single point, 3 runs (cell with vacuum): from 64 s (36 atoms, 3 k-points) to 4.3 min (90 atoms, 1 k-point) on 16 vCPUs (Intel Xeon), summing to 7.5 min.", "Together these used 30 vCPU-hours.", "These runs were for 7 cuts of its faces together."]}}